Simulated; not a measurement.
{"formula": "BiThNSe2", "space_group": "P4/nmm", "property": "a calculation that gave no result", "of": {"calculation": "an absorption spectrum with spin–orbit coupling", "settings": {"gap": "HSE06", "wavelength": 589, "thickness": 500}}, "method": {"name": "an absorption spectrum with spin–orbit coupling, for the crystal as relaxed in r²SCAN+rVV10", "program": "dft"}, "notes": ["The remaining notes are on the crystal's structure and ground state.", "The ground state's two gaps alone don't show whether spin–orbit coupling has inverted the bands.", "Without spin–orbit coupling, the gap in r²SCAN+rVV10 of a compound of Pb, Bi or Po can be far wider than the real one, as it is in PbTe and Bi₂Te₃.", "With spin–orbit coupling a gap in r²SCAN+rVV10 is usually too narrow, unless the bands are inverted, so it needn't be nearer the real one than the gap without."], "structure": {"origin_choice": 2, "cell": {"a": 4.099, "c": 14.743}, "sites": [["Bi", "2c", 0.25, 0.25, 0.367], ["Th", "2c", 0.25, 0.25, 0.9218], ["N", "2a", 0.75, 0.25, 0], ["Se", "2c", 0.25, 0.25, 0.1879], ["Se", "2c", 0.25, 0.25, 0.6012]], "relaxed_in": "r²SCAN+rVV10", "starting_structure": "a calculated one from the Alexandria database"}, "ground_state": {"method": "r²SCAN+rVV10", "program": "dft", "energy_above_hull_meV_per_atom": 13, "magnetic_order": "none"}, "notes_on_the_results": {"notes": ["With spin–orbit coupling r²SCAN's bands have no gap, against 0.45 eV without it, and a metal's spectrum with the coupling hasn't been set up here."]}, "run_times": {"this_calculation": ["r²SCAN single point, 2 runs (10 atoms): 14 s (32 k-points) and 18 s (243 k-points) on 4 vCPUs (Intel Xeon).", "r²SCAN single point with band energies, 6 runs (10 atoms, 128 k-points): from 21 s (bands at 10 k-points) to 52 s (bands at 79 k-points) on 4 vCPUs (Intel Xeon), summing to 3.1 min.", "r²SCAN+SOC single point with band energies (10 atoms, 64 k-points, with a search for the band edges over many further k-points): 16 s on 16 vCPUs (Intel Xeon).", "Together these used 19 vCPU-minutes."]}}